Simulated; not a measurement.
{"defect": "one of the stack's own Si–Si bonds", "passivant": "NH", "place": "0.1 Å into the amorphous Si₄O₅N₂ from interface 2, Si(001) under Si₄O₅N₂", "stack": "Si₄O₅N₂ on Si(001)", "series": ["the passivants of one bond (at Si6–Si156, one of the stack's own Si–Si bonds) in a stack of Si₄O₅N₂ on Si(001), by the passivant"], "model": "The clean cell has 236 atoms and is 11.5 × 11.5 Å in the plane. It repeats 18 Å of Si and 11 Å of amorphous Si₄O₅N₂, with no vacuum. In the plane the Si has r²SCAN's lattice constant (a = 5.444 Å). The film is one small, fully bonded network of about 2.4 g/cm³, which stands in for the glass. The channel's atoms with one, two and three bonds to O or N number 4, 4 and 1 at interface 1, and 4, 5 and 3 at interface 2. The cell is one of 48 networks that were annealed by switching bonds under a model of springs, with six H atoms on chosen sorts of site. The learned potential PET-MAD relaxed the lowest, and r²SCAN chose among eight for a low energy, a clean gap, a small field in the channel and a usual density. The cell was aged until 47 anneals and pushes with PET-MAD proposed nothing that r²SCAN put 0.01 eV lower. r²SCAN then relaxed its atoms and its period. A real interface has many local structures, and this is only one.", "method": "Plane-wave PAW DFT in our DFT code, with waves that fade out about a cutoff of 510 eV and end at 561, the one k-point (¼, ¼, ¼) and 0.01 eV of Gaussian smearing. The meta-GGA r²SCAN and the screened hybrid HSE06 each relaxed all the atoms, at a fixed lattice. The learned potential PET-MAD, which knows no charge, relaxed 44 starts of the bare defect and 91 with the passivant, and proposed their forms. Rough neutral single points, and then the relaxed states' orbitals, suggested which charges could be stable with the Fermi level between about -1.6 and 2.7 eV on HSE06's scale below. No charge past ±4 was tried, nor past ±2 in a cell that differs from the clean one only by an O atom or an added H. r²SCAN relaxed the likeliest forms, and any that were built by rule, with the charge +2, +1, 0, −1 or −2 when bare and +2, +1, 0, −1 or −2 with the passivant. In each charge that the bare defect or the passivated one held, it also relaxed any new form among the lowest two that another learned potential found from those forms and 32 or more distortions. For the bare and the passivated defect that search had two rounds, whose starts and forms are counted together, repeats included. The second had more and other distortions, and handed up to twice as many forms to r²SCAN. HSE06 relaxed the lowest of them, and further starts. Each charge's lowest state was then solved again with a free spin and a search for lower electronic states. A charge counts only if it stays at the defect, and its periodic images are removed by this study's own solution of Komsa and Pasquarello's model for layered dielectrics. The single points are only of the charges that HSE06 holds. So small a cell can't show a shallow level. A layer's band edges are calculated apart, in the same functional on a k-mesh, and lined up by the potential at its inner atoms. They are the bulk material's, and lack a thin layer's confinement, though a monolayer's are those of the lone sheet. A crystal's have r²SCAN's shift from spin–orbit coupling, which nothing else has, and a glass's lie in the tails of its bands. No energy has vibrations or temperature.", "known_errors": "Against 10 measured activation energies of H₂'s reaction with dangling bonds and of the H's loss, with zero-point terms, HSE06 was 0.35 eV off on average (16% of their size). That missed our marks, but beat predicting no change between like cases. The others' mean misses were: HISS 0.36 eV (17%), r²SCAN 0.39 eV (18%). At the Si and Ge of a channel, its barriers counted from H₂ in the gas were on average 0.33 eV too low (21%), and its energies to free an H atom 0.48 eV too high (18%). Some of the measured barriers count from H₂ dissolved in the oxide, which could move that first error by 0.1 eV (6%) either way. Those are all in Si, SiGe, SiC or SiO₂, and no other material's, passivant's or step's energy was checked. r²SCAN's anharmonic X–H stretches were on average 2.6% from 12 measured ones, some of them on free surfaces. That failed our check, as it did no better between like cases than predicting no change. Against 10 measured levels of dangling bonds at Si and SiC under SiO₂, HSE06 was 0.58 eV off on average (28% of the gap). That failed our check, as it did no better between like cases than predicting no change. On Si its +1/0 levels were on average 0.31 eV too low (28%), and its 0/−1 levels 0.13 eV too high (12%). On SiC those of a C adatom over a second-layer C, which may not be the measured centre, were 2.01 eV too high (62%). Against 46 measured levels of main-group defects in bulk crystals, placed in the middle of such stacks' channels, HSE06 gave a value for 43, and was 0.13 eV off on average (7% of the gap). That missed our marks, but beat predicting no change between like cases. Against 24 measured levels of transition metals placed likewise, HSE06 was 0.18 eV off on average (13% of the gap). That passed our check. Against 9 measured levels in insulators, which are less surely assigned, HSE06 gave a value for 7, and was 0.54 eV off on average (8% of the insulator's calculated gap), mostly too low. That missed our marks, but beat predicting no change between like cases. Against 36 measured valence offsets at insulators, HSE06 was 0.73 eV off on average (36% of their size), mostly too low. That missed our marks, but beat predicting no change between like cases. HSE06's isotropic hyperfine couplings were a median of 22% from 9 measured ones. That missed our marks, but beat predicting no change between like cases. A 4×4 k-mesh moved r²SCAN's formation energies of seven defects by up to 0.03 eV (about 1%) in a stack on Si that is 12 Å wide, and a Si vacancy's by 0.18 eV (about 5%) in one of 11 Å. The search for forms had one round unless the method says two, and it can miss a lower one, above all in a glass. After one round, a harder search put some charge over 0.1 eV lower in r²SCAN in 18 of 70 random defects, by 0.55 eV on average (19% of those formation energies) and up to 1.3. After two, a third round did so in 8 of 50 others, by 0.47 eV on average (23% of those formation energies) and up to 1.0. A state with fewer than two unpaired electrons had our DFT code's light search for lower electronic states, and its standard one lowered none of 180 such states. In 139 defects, VASP's r²SCAN levels on the same structures differed by 0.02 eV on average (0.8% of the first layer's HSE06 gap). In 73 cases drawn at random, a wider search from another seed found a passivated form over 0.1 eV lower in r²SCAN for 21, by up to 3.44 eV (74% of its binding energy). In 69 cases, VASP's r²SCAN binding energy on the same structures differed by 0.03 eV on average (0.5%).", "notes": ["In each charge the search preferred forms in which each group stays whole. One with other bonds can be lower.", "In HSE06's charge 0 the passivant has left the defect's own atoms, and bonds to Si7 and Si18.", "In HSE06's charge 0 the named bond is still whole, and another has broken.", "Bare: In r²SCAN charge 0 lies 0.10 eV lower, by its relaxation alone, once the clean stack itself has rebonded, which isn't counted here.", "Bare: None of the other charges that were tried gave HSE06 a deep level in that range. This cell can't show a shallow level.", "Bare: The defect may have further levels in its own layer's wider gap, since a charge whose orbital lies in the bands of Si can't be kept on it here.", "With the passivant: In charge +2 the atoms ended in different forms in HSE06 and r²SCAN, so part of their difference is one of structure.", "With the passivant: At a level outside the gap of Si, one of the two charges would in time give its carrier to those bands. It stays at the defect here, since this thin cell's gap is wider or its own atoms hold it."], "conventions": "Edges, levels and orbitals count from each functional's own valence edge of Si, where that layer comes nearest to the bare defect. A built-in field makes that edge vary with depth, which moves any energy that changes the charge. A binding energy is what it takes to remove the passivant, and a reaction energy is negative where passivation gives energy off. An energy at an edge or at mid-gap has the Fermi level there in Si, and each defect in its lowest held charge. Atoms keep their numbers in the clean stack, added ones follow those, and z runs across the layers. Each near atom is at its periodic image nearest the defect, so a bond may cross the cell's edge. An IAO charge is an atom's charge in our DFT code's intrinsic atomic orbitals.", "band_edges_eV": {"HSE06": {"Si": {"valence": 0.0, "conduction": 1.13}, "amorphous Si₄O₅N₂": {"valence": -2.21, "conduction": 3.79}}, "HISS": {"Si": {"valence": 0.0, "conduction": 1.41}, "amorphous Si₄O₅N₂": {"valence": -2.55, "conduction": 4.31}}, "TASK": {"Si": {"valence": 0.0, "conduction": 1.0}, "amorphous Si₄O₅N₂": {"valence": -2.14, "conduction": 4.48}}, "r²SCAN": {"Si": {"valence": 0.0, "conduction": 0.76}, "amorphous Si₄O₅N₂": {"valence": -1.81, "conduction": 3.23}}, "G₀W₀ from HSE06, in the bulk crystal, on HSE06's scale, with no like correction to the defect's levels": {"known_error": "G₀W₀'s edges aren't shown to be better than the hybrids'. It has no vertex terms or vibrations, its gap of Si is 1.41 eV, or 26% over the 1.12 measured at room temperature, and a start from r²SCAN made seven crystals' gaps 6 to 15% narrower.", "Si": {"valence": -0.55, "conduction": 0.86}}}, "binding_energy_eV": {"against a free NH radical": {"with both in charge 0": {"HSE06": 4.7, "HISS": 4.81, "r²SCAN": 4.82}, "at the valence edge": {"HSE06": 4.7, "HISS": 4.81, "r²SCAN": 4.82}, "at mid-gap": {"HSE06": 4.7, "HISS": 4.81, "r²SCAN": 4.82}, "at the conduction edge": {"HSE06": 4.7, "HISS": 4.81, "r²SCAN": 4.82}}}, "reaction_energy_at_mid-gap_eV": {"exchanging atoms with N₂ molecules and H₂ molecules": {"HSE06": -1.23, "HISS": -1.5, "r²SCAN": -1.37}, "from NH₃, giving off H₂": {"HSE06": -0.12, "HISS": -0.27, "r²SCAN": -0.38}}, "effect on the gap of Si": {"bare, it is neutral across the gap; with the passivant, it is neutral across the gap": ["HSE06", "HISS", "TASK", "r²SCAN"]}, "lowest_held_charges_as_the_Fermi_level_rises_through_that_gap": {"bare": {"HSE06": ["0"], "HISS": ["0"], "TASK": ["0"], "r²SCAN": ["0"]}, "passivated": {"HSE06": ["0"], "HISS": ["0"], "TASK": ["0"], "r²SCAN": ["0"]}}, "charge_transition_levels_eV": {"bare": "No deep level was found.", "passivated": {"+2/+1, which are never the lowest together in HSE06": {"HSE06": 0.2, "HISS": 0.38, "TASK": -0.26, "r²SCAN": -0.07}, "+2/0": {"HSE06": -0.51, "HISS": -0.42, "TASK": -0.91, "r²SCAN": -0.75}, "+1/0, which are never the lowest together in HSE06": {"HSE06": -1.22, "HISS": -1.21, "TASK": -1.57, "r²SCAN": -1.44}}}, "agreement_of_the_functionals": {"spread_of_the_binding_energy_at_mid-gap": "0.12 eV, or 3% of HSE06's binding energy", "all_give_the_reaction_with_the_elements_one_sign": true}, "bare_at_mid-gap_in_HSE06": [{"charge": "0", "net_spin_moment_mu_B": 0, "atoms": [{"atom": "Si6", "bonds_angstrom": {"N142": 1.762, "Si156": 2.267, "Si15": 2.268, "Si14": 2.316}, "bond_angles_degrees": [95.4, 106.4, 109.7, 111.0, 111.0, 122.0], "iao_charge": 0.31, "iao_charge_in_the_clean_stack": 0.31}, {"atom": "Si156", "bonds_angstrom": {"O193": 1.614, "O220": 1.633, "N130": 1.757, "Si6": 2.267}, "bond_angles_degrees": [98.6, 104.7, 107.6, 110.8, 117.3, 118.1], "iao_charge": 1.38, "iao_charge_in_the_clean_stack": 1.38}], "distances_across_the_defect_angstrom": {"Si6–Si156": 2.27}, "largest_move_of_a_host_atom_angstrom": {"within 5 Å": 0.01, "beyond": 0.01}, "included_correction_for_periodic_images_eV": 0.0}], "passivated_in_HSE06": [{"charge": "+2", "net_spin_moment_mu_B": 0, "atoms": [{"atom": "N237", "bonds_angstrom": {"H238": 1.02, "Si156": 1.841, "Si6": 1.859, "Si15": 1.927}, "bond_angles_degrees": [98.7, 101.2, 101.6, 105.5, 118.5, 127.9], "iao_charge": -0.88}, {"atom": "H238", "bonds_angstrom": {"N237": 1.02}, "iao_charge": 0.31}, {"atom": "Si6", "bonds_angstrom": {"O121": 1.647, "N142": 1.719, "N237": 1.859, "Si14": 2.368}, "bond_angles_degrees": [88.6, 92.3, 98.3, 103.0, 137.9, 148.5], "iao_charge": 1.2, "iao_charge_in_the_clean_stack": 0.31}, {"atom": "Si156", "bonds_angstrom": {"O220": 1.588, "O193": 1.599, "N130": 1.726, "N237": 1.841}, "bond_angles_degrees": [94.0, 106.3, 110.8, 112.9, 114.5, 116.4], "iao_charge": 1.68, "iao_charge_in_the_clean_stack": 1.38}, {"atom": "Si15", "bonds_angstrom": {"N237": 1.927, "Si27": 2.407, "Si25": 2.423, "Si5": 2.454}, "bond_angles_degrees": [98.0, 102.2, 105.0, 112.9, 118.1, 121.5], "iao_charge": 0.28, "iao_charge_in_the_clean_stack": -0.15}, {"atom": "Si14", "bonds_angstrom": {"O120": 1.833, "Si23": 2.295, "Si26": 2.338, "Si6": 2.368}, "bond_angles_degrees": [97.0, 98.5, 106.1, 109.7, 120.4, 121.9], "iao_charge": 0.36, "iao_charge_in_the_clean_stack": 0.51}, {"atom": "O121", "bonds_angstrom": {"Si3": 1.615, "Si6": 1.647}, "bond_angles_degrees": [126.9], "iao_charge": -0.88, "iao_charge_in_the_clean_stack": -0.89}], "distances_across_the_defect_angstrom": {"Si6–Si156": 2.87}, "new_bonds_angstrom": {"Si6–O121": 1.65, "Si6–N237": 1.86, "Si14–O120": 1.83, "Si15–N237": 1.93, "Si156–N237": 1.84, "N237–H238": 1.02}, "broken_bonds_angstrom": {"Si6–Si15": 3.25, "Si6–Si156": 2.87, "Si14–O121": 2.85}, "largest_move_of_a_host_atom_angstrom": {"within 5 Å": 1.37, "beyond": 0.25}, "included_correction_for_periodic_images_eV": 0.32}, {"charge": "+1", "net_spin_moment_mu_B": 1, "atoms": [{"atom": "N237", "bonds_angstrom": {"H238": 1.02, "Si156": 1.818, "Si6": 1.823, "Si15": 1.925}, "bond_angles_degrees": [97.6, 101.4, 103.9, 107.6, 109.0, 132.9], "iao_charge": -0.89}, {"atom": "H238", "bonds_angstrom": {"N237": 1.02}, "iao_charge": 0.31}, {"atom": "Si6", "bonds_angstrom": {"O121": 1.619, "N142": 1.712, "N237": 1.823, "Si14": 2.273}, "bond_angles_degrees": [95.9, 96.0, 99.4, 105.0, 123.1, 140.7], "iao_charge": 1.22, "iao_charge_in_the_clean_stack": 0.31}, {"atom": "Si156", "bonds_angstrom": {"O220": 1.59, "O193": 1.603, "N130": 1.729, "N237": 1.818}, "bond_angles_degrees": [94.5, 108.1, 110.4, 110.8, 114.5, 116.6], "iao_charge": 1.68, "iao_charge_in_the_clean_stack": 1.38}, {"atom": "Si14", "bonds_angstrom": {"Si23": 2.249, "Si6": 2.273, "Si26": 2.329}, "bond_angles_degrees": [101.9, 118.5, 128.7], "iao_charge": -0.1, "iao_charge_in_the_clean_stack": 0.51}, {"atom": "Si15", "bonds_angstrom": {"N237": 1.925, "Si27": 2.415, "Si5": 2.434, "Si25": 2.442}, "bond_angles_degrees": [98.1, 102.6, 104.2, 109.8, 119.8, 123.6], "iao_charge": 0.28, "iao_charge_in_the_clean_stack": -0.15}, {"atom": "O121", "bonds_angstrom": {"Si6": 1.619, "Si3": 1.628}, "bond_angles_degrees": [136.9], "iao_charge": -0.88, "iao_charge_in_the_clean_stack": -0.89}], "distances_across_the_defect_angstrom": {"Si6–Si156": 2.94}, "new_bonds_angstrom": {"Si6–O121": 1.62, "Si6–N237": 1.82, "Si15–N237": 1.92, "Si156–N237": 1.82, "N237–H238": 1.02}, "broken_bonds_angstrom": {"Si6–Si15": 3.05, "Si6–Si156": 2.94, "Si14–O121": 3.0}, "largest_move_of_a_host_atom_angstrom": {"within 5 Å": 1.2, "beyond": 0.23}, "hirshfeld_spins": {"Si14": 0.37, "Si33": 0.06, "Si37": 0.06}, "hyperfine_couplings_MHz": [{"atom": "Si14", "isotope": "Si-29", "isotropic": -282.2, "principal_values": [-388.4, -231.5, -226.8]}, {"atom": "Si37", "isotope": "Si-29", "isotropic": -77.5, "principal_values": [-95.0, -69.2, -68.3]}, {"atom": "Si33", "isotope": "Si-29", "isotropic": -59.6, "principal_values": [-62.5, -61.2, -55.2]}, {"atom": "Si26", "isotope": "Si-29", "isotropic": -47.9, "principal_values": [-53.1, -45.8, -44.7]}], "localised_orbitals": [{"eV": -0.21, "spin": "up", "filling": 1.0, "share_on_the_near_atoms": 0.5, "largest_shares": {"Si14": 0.29, "Si37": 0.07, "Si33": 0.07, "Si23": 0.05}}, {"eV": 0.85, "spin": "down", "filling": 0.0, "share_on_the_near_atoms": 0.47, "largest_shares": {"Si14": 0.26, "Si33": 0.05, "Si37": 0.05, "Si26": 0.04}}], "included_correction_for_periodic_images_eV": 0.1}, {"charge": "0", "net_spin_moment_mu_B": 0, "atoms": [{"atom": "N237", "bonds_angstrom": {"H238": 1.015, "Si7": 1.677, "Si18": 1.716}, "bond_angles_degrees": [110.8, 111.3, 137.7], "iao_charge": -1.02}, {"atom": "H238", "bonds_angstrom": {"N237": 1.015}, "iao_charge": 0.31}, {"atom": "Si6", "bonds_angstrom": {"N142": 1.778, "Si156": 2.278, "Si15": 2.287, "Si14": 2.311}, "bond_angles_degrees": [94.8, 106.7, 108.1, 109.6, 113.8, 122.4], "iao_charge": 0.31, "iao_charge_in_the_clean_stack": 0.31}, {"atom": "Si156", "bonds_angstrom": {"O193": 1.612, "O220": 1.642, "N130": 1.743, "Si6": 2.278}, "bond_angles_degrees": [100.1, 108.2, 109.5, 111.8, 112.5, 114.0], "iao_charge": 1.38, "iao_charge_in_the_clean_stack": 1.38}, {"atom": "Si7", "bonds_angstrom": {"O201": 1.603, "O193": 1.631, "N237": 1.677, "Si17": 2.348}, "bond_angles_degrees": [99.7, 108.0, 108.5, 112.6, 112.7, 114.5], "iao_charge": 1.38, "iao_charge_in_the_clean_stack": 1.08}, {"atom": "Si18", "bonds_angstrom": {"N237": 1.716, "Si21": 2.364, "Si9": 2.417, "Si27": 2.425}, "bond_angles_degrees": [90.7, 103.4, 105.3, 106.7, 122.2, 129.9], "iao_charge": 0.37, "iao_charge_in_the_clean_stack": -0.18}], "distances_across_the_defect_angstrom": {"Si6–Si156": 2.28}, "new_bonds_angstrom": {"Si7–N237": 1.68, "Si18–N237": 1.72, "N237–H238": 1.01}, "broken_bonds_angstrom": {"Si7–Si18": 3.16}, "largest_move_of_a_host_atom_angstrom": {"within 5 Å": 0.44, "beyond": 0.12}, "included_correction_for_periodic_images_eV": 0.0, "near_atoms_angstrom": {"Si156": [-1.0, 0.66, -1.06], "O193": [0.28, 1.55, -0.66], "N237": [1.73, -0.33, 0.59], "O220": [-0.56, -0.81, -1.64], "H238": [1.68, -0.89, -0.26], "Si7": [1.63, 1.31, 0.23], "Si6": [-2.4, 0.57, 0.73], "Si18": [2.01, -1.31, 1.96], "Si15": [-2.07, -1.26, 2.07], "O201": [2.74, 1.65, -0.88], "N130": [-2.0, 1.54, -2.18], "Si177": [-1.1, -2.22, -2.24], "Si27": [-0.01, -1.13, 3.3], "O226": [2.18, -2.8, -0.95], "Si14": [-2.11, 2.5, 1.97], "Si17": [1.8, 2.66, 2.13], "N142": [-3.88, 0.79, -0.23], "O236": [2.27, -1.25, -3.13], "O121": [-2.41, 3.31, 0.53], "Si174": [1.89, -2.73, -2.56], "Si9": [2.77, -3.12, 0.55], "Si181": [-3.67, 1.12, -1.94], "Si153": [-1.33, 3.01, -2.8], "Si21": [3.83, -0.95, 3.42], "Si1": [-5.4, 0.84, 0.61]}}], "hydrogen's_vibrations_in_r²SCAN": {"charge": "0", "stretches_with_only_that_bond's_atoms_moving_per_cm": [{"bond": "N237–H238", "length_angstrom": 1.017, "with_H": {"harmonic": 3460, "anharmonic_fundamental": 3302}, "with_D": {"harmonic": 2529, "anharmonic_fundamental": 2443}}]}, "higher_forms_with_the_passivant": {"charge +2": {"HSE06": [{"eV_higher": 0.05, "net_spin_moment_mu_B": 0, "new_bonds_angstrom": {"Si6–O121": 1.62, "Si6–N237": 1.8, "Si14–Si33": 2.63, "Si15–N237": 1.92, "Si156–N237": 1.84, "N237–H238": 1.02}, "broken_bonds_angstrom": {"Si6–Si15": 3.05, "Si6–Si156": 2.94, "Si14–O121": 2.82}}], "r²SCAN": [{"eV_higher": 0.19, "net_spin_moment_mu_B": 0, "new_bonds_angstrom": {"Si6–O121": 1.62, "Si6–N237": 1.86, "Si15–N237": 1.89, "Si156–N237": 1.8, "N237–H238": 1.03}, "broken_bonds_angstrom": {"Si6–Si15": 3.18, "Si6–Si156": 2.86, "Si14–O121": 2.8}}, {"eV_higher": 0.37, "net_spin_moment_mu_B": 0, "new_bonds_angstrom": {"Si6–O121": 1.75, "Si6–N237": 1.77, "Si14–N237": 1.88, "Si15–N237": 1.93, "N237–H238": 1.03}, "broken_bonds_angstrom": {"Si6–Si14": 2.65, "Si6–Si15": 3.13}}]}, "charge +1": {"r²SCAN": [{"eV_higher": 0.67, "net_spin_moment_mu_B": 1, "new_bonds_angstrom": {"Si6–N237": 1.81, "Si15–N237": 1.87, "Si156–N237": 1.82, "N237–H238": 1.02}, "broken_bonds_angstrom": {"Si6–Si156": 3.15}}]}, "charge 0": {"r²SCAN": [{"eV_higher": 0.45, "net_spin_moment_mu_B": 0, "new_bonds_angstrom": {"Si5–N237": 1.73, "Si6–O121": 1.64, "Si14–Si15": 2.41, "Si15–N237": 1.75, "N237–H238": 1.02}, "broken_bonds_angstrom": {"Si5–Si15": 3.21, "Si6–Si15": 3.28, "Si14–O121": 3.11}}, {"eV_higher": 0.79, "net_spin_moment_mu_B": 0, "new_bonds_angstrom": {"Si5–N237": 1.84, "Si6–N237": 1.85, "Si12–Si15": 2.53, "Si15–N237": 1.88, "N237–H238": 1.03}, "broken_bonds_angstrom": {"Si5–Si15": 2.82, "Si6–Si15": 3.12}}, {"eV_higher": 1.09, "net_spin_moment_mu_B": 0, "new_bonds_angstrom": {"Si6–N237": 1.69, "Si156–N237": 1.67, "N237–H238": 1.01}, "broken_bonds_angstrom": {"Si6–Si156": 3.03}}, {"eV_higher": 1.85, "net_spin_moment_mu_B": 0, "new_bonds_angstrom": {"Si6–O121": 1.63, "Si6–N237": 1.84, "Si15–N237": 1.95, "Si156–N237": 1.8, "N237–H238": 1.02}, "broken_bonds_angstrom": {"Si6–Si15": 3.03, "Si6–Si156": 2.96, "Si14–O121": 3.18}}, {"eV_higher": 2.57, "net_spin_moment_mu_B": 0, "new_bonds_angstrom": {"Si6–Si25": 2.54, "Si6–N237": 1.85, "Si15–N237": 1.86, "Si156–N237": 1.8, "N237–H238": 1.02}, "broken_bonds_angstrom": {"Si6–Si156": 3.17}}]}}, "charges_tried_and_not_held_with_the_passivant": {"r²SCAN": {"−1": "an electron lay in the stack's own empty states, wholly or in part"}}, "run_times": ["r²SCAN relaxation in our DFT code, 18 runs (236 atoms): 56 to 497 s each on 16 vCPUs (AMD EPYC, Intel Xeon).", "search of the defect's forms with the learned potential PET-MAD, 4 runs (236 to 238 atoms): 310 to 827 s each on 16 vCPUs (AMD EPYC, Intel Xeon).", "r²SCAN single point with a search for lower states in our DFT code, 4 runs (236 atoms): 93 to 449 s each on 16 vCPUs (AMD EPYC, Intel Xeon).", "r²SCAN rough single points on the proposed forms in our DFT code, 8 runs (236 to 238 atoms): 66 to 164 s each on 16 vCPUs (AMD EPYC, AMD EPYC 9755, Intel Xeon, Intel Xeon 6975P-C).", "relaxations with a learned potential, and not DFT, 14 runs (236 to 238 atoms): 4 to 17 s each on one shared H100.", "HSE06 relaxation in our DFT code, 4 runs (236 atoms): 245 to 776 s each on 16 vCPUs (AMD EPYC, Intel Xeon).", "HSE06 single point with a search for lower states in our DFT code (236 atoms): 29 s on one H200.", "HSE06 single point with a search for lower states in our DFT code (236 atoms): 874 s on 32 vCPUs (Intel Xeon).", "HISS single point with a search for lower states in our DFT code, 2 runs (236 atoms): 44 to 48 s each on one H200.", "TASK single point with a search for lower states in our DFT code, 2 runs (236 atoms): 90 s each on 16 vCPUs (AMD EPYC).", "r²SCAN relaxation in our DFT code, 32 runs (236 to 238 atoms): 10 to 30 s each on one H100.", "r²SCAN single point with a search for lower states in our DFT code, 5 runs (238 atoms): 10 to 16 s each on one H100.", "HSE06 relaxation in our DFT code, 5 runs (238 atoms): 15 to 29 s each on one H100.", "HSE06 single point with a search for lower states in our DFT code, 3 runs (238 atoms): 36 to 42 s each on one H100.", "HISS single point with a search for lower states in our DFT code, 3 runs (238 atoms): 44 to 57 s each on one H100.", "TASK single point with a search for lower states in our DFT code, 3 runs (238 atoms): 11 to 14 s each on one H100.", "r²SCAN displacements of hydrogen in our DFT code (238 atoms): 296 s on 16 vCPUs (AMD EPYC 9755)."]}